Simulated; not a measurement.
{"material": "amorphous SiO₂/largely crystalline HfO₂ with an oxide layer of 75% Ti and 25% Mo", "family": "dipole layers between amorphous silica and largely crystalline hafnia", "design": {"dopant": "Ti", "codopant": "Mo", "share": 25}, "added_cations_1e14_per_cm2": {"Mo": 1.81, "Ti": 5.44}, "method": "Learned potentials made this structure. NEP89 quenched the two films, and PET-MAD relaxed them, and then, with every mass set to 25 u, melted the middle of the stack at 5000 K, held it at 3200 K for 4.5 ps, cooled it to 1400 K in 9 ps and then to 100 K, and relaxed it. r²SCAN at 500 eV (PAW, Γ point, dipole correction) then relaxed it for up to 12 steps, towards 0.12 eV/Å. Atoms tagged 0 stayed where the potentials put them, and those tagged 2 moved as one body. The undoped stacks' and crystalline oxides' values were calculated beforehand in the DFT code, with the same PAW files. A threshold shift is the vacuum step of a blank, which is the same stack with a layer of HfO₂, less this stack's.", "check_against_measurements": "This method missed its check: for six elements, differences between mean shifts were 0.32 V off, where 0.25 was allowed and predicting no change gives 0.44. That supports a large change's direction, and not its size. The other quantities are unchecked. No measured shift was compared for Mo. Measured with Ti alone, in other stacks: about +0.25 V for 1 nm of its oxide (Maeng et al., Applied Physics Letters 96, 082905, 2010).", "limits": "There is no silicon channel, gate metal or fixed charge, and the layer was put at the interface by hand. The potentials have no explicit long-range electrostatics. PET-MAD's energies favour large dipoles more than r²SCAN's do, so it probably exaggerates differences between layers. The slab's free faces can set its gap. The melt's height is fixed by an assumed volume for each oxide, which the added thickness mostly repeats.", "note": "This is one small glass. Its step scatters from glass to glass by 0.6 to 1.2 V, depending on the layer, so only the mean of many is a prediction. A state's shares are as the DFT code divides it among the atoms, and another division would give other shares.", "zero_of_the_shifts": "The blank only adds HfO₂ to HfO₂, which should shift nothing, yet its vacuum step lies 0.26 ± 0.05 V from that of the stack with no layer, for an unknown cause. So the zero of these shifts is unsure by about that much, and those from the blank were mostly more negative than the measured ones. This layer's mean shift is negative from the blank and positive from the stack with no layer, so the calculation doesn't show which way it moves a threshold.", "threshold_shift_of_all_cells_V": {"mean": -0.128, "standard_error": 0.061, "cells": 125, "mean_from_the_stack_with_no_layer": 0.131}, "r2SCAN": {"vacuum_step_hafnia_less_silica_eV": -1.664, "slab_gap_eV": 2.759, "highest_filled_state_shares": {"O": 0.95, "Si": 0.0, "Hf": 0.03, "Ti": 0.01, "Mo": 0.0}, "lowest_empty_state_shares": {"O": 0.36, "Si": 0.01, "Hf": 0.02, "Ti": 0.05, "Mo": 0.57}, "threshold_shift_V": 0.657, "largest_force_left_eV_per_angstrom": 0.128, "dopants": {"Mo": {"effective_coordination_number": 3.72, "oxygen_bond_angstrom": 1.789, "share_of_its_oxygens_on_Si": 0.22, "share_of_its_oxygens_on_Hf": 0.33}, "Ti": {"effective_coordination_number": 4.17, "oxygen_bond_angstrom": 1.852, "share_of_its_oxygens_on_Si": 0.38, "share_of_its_oxygens_on_Hf": 0.46}}, "Si_O_Si_bridges": 42, "oxygens_on_one_Si": 12, "O_O_bonds": 0}, "structure_from_the_learned_potentials": {"cell_angstrom": [10.5, 10.5, 29.0], "elements": "O Si O Si O O O O O O Si O Si O O O O Si O Si O O O Si O O Si O O O O Si Si Si O O Si O Si O O O O O O O Si Si Si O Si O Si Si O Si O O O O Si O Si Si O O O O O O Si O O Hf O O Hf Hf Hf Hf O Hf O O Hf O Hf Hf Hf Hf O Hf O O O Hf O O Hf Hf O O O O O O O O O O O Hf Hf O O O O O Hf O Hf Hf O Hf Hf O O O Hf O O O O O O O Hf O O O O O O O O Ti O O O Ti Ti O O Mo O O Ti O O O O O Mo O O O O O Ti Ti", "tags": "01110011101001001010010001100110000011100011000111010000011110111111101121121222211212222111122112211222212212121121222121121112222112111112121111111111111111111111111111", "positions_angstrom": [[3.092, 1.121, 7.437], [0.689, 9.212, 10.162], [5.508, 5.632, 9.463], [5.709, 9.272, 10.598], [2.183, 6.984, 5.646], [3.866, 6.94, 7.686], [1.698, 10.196, 9.358], [10.033, 8.541, 9.256], [2.87, 9.919, 12.019], [9.058, 6.115, 8.355], [3.102, 8.483, 11.279], [5.565, 9.463, 7.278], [1.804, 0.98, 8.402], [10.147, 6.362, 10.592], [3.583, 2.873, 5.623], [0.832, 9.074, 6.284], [0.844, 1.945, 16.36], [8.568, 6.41, 6.845], [1.775, 2.309, 9.343], [7.041, 9.083, 7.84], [3.903, 4.361, 7.92], [0.514, 4.076, 11.05], [1.005, 6.893, 7.957], [4.42, 4.039, 6.406], [9.868, 6.897, 5.955], [6.018, 8.414, 11.997], [0.645, 0.423, 15.732], [9.535, 0.22, 5.276], [8.294, 2.97, 7.905], [9.786, 2.04, 9.955], [4.267, 8.644, 10.157], [8.001, 0.454, 5.809], [0.483, 0.132, 6.011], [3.167, 1.306, 5.832], [6.786, 10.088, 5.071], [8.024, 4.979, 6.222], [4.897, 4.947, 10.831], [5.429, 5.73, 12.17], [8.466, 4.637, 14.164], [7.524, 7.674, 7.086], [7.779, 2.079, 5.63], [0.487, 0.898, 7.458], [6.852, 9.001, 9.461], [9.028, 4.944, 12.683], [7.997, 10.326, 7.338], [5.934, 3.531, 6.612], [3.774, 6.914, 6.042], [8.429, 2.84, 9.531], [5.909, 1.898, 11.192], [1.719, 8.015, 10.603], [7.532, 3.424, 6.554], [3.034, 5.639, 17.734], [3.947, 5.738, 8.793], [5.308, 9.598, 5.682], [4.627, 8.132, 5.33], [0.841, 7.464, 6.433], [4.285, 0.281, 5.264], [5.44, 0.377, 10.79], [9.586, 0.082, 15.499], [0.114, 9.891, 11.511], [0.72, 2.57, 10.543], [4.343, 5.45, 5.578], [10.25, 6.925, 9.074], [5.144, 7.237, 12.782], [7.206, 2.065, 10.243], [8.508, 4.292, 10.246], [5.057, 3.315, 10.992], [3.334, 5.405, 10.295], [1.411, 0.233, 14.353], [1.712, 0.873, 5.199], [9.656, 4.942, 11.189], [8.895, 1.648, 17.494], [3.769, 3.184, 21.922], [6.94, 8.478, 18.39], [3.637, 0.47, 18.011], [8.969, 8.43, 23.877], [1.195, 8.585, 18.421], [10.266, 3.179, 23.505], [2.355, 8.432, 22.404], [5.018, 3.18, 23.507], [6.49, 10.18, 22.115], [5.291, 1.433, 17.313], [8.282, 1.432, 20.255], [9.018, 6.679, 21.919], [9.298, 10.144, 19.908], [8.969, 1.432, 23.877], [10.266, 6.679, 23.505], [10.267, 10.179, 23.506], [7.603, 1.43, 22.401], [1.395, 4.706, 18.8], [2.594, 8.482, 20.17], [4.28, 3.234, 19.863], [3.575, 7.479, 12.445], [9.018, 10.178, 21.92], [3.72, 8.433, 23.88], [6.666, 5.029, 18.133], [8.214, 5.996, 15.03], [3.72, 4.936, 23.881], [2.354, 4.933, 22.405], [3.879, 6.934, 19.323], [5.478, 4.977, 16.501], [0.91, 4.93, 23.927], [3.72, 1.433, 23.879], [8.969, 4.931, 23.878], [1.241, 6.682, 22.116], [0.149, 7.715, 16.52], [9.02, 3.18, 21.919], [6.163, 8.429, 23.925], [0.654, 0.047, 19.276], [6.491, 3.179, 22.116], [1.345, 10.132, 16.964], [5.017, 10.179, 23.506], [1.759, 1.368, 18.266], [7.819, 8.53, 20.258], [6.162, 1.429, 23.928], [2.706, 7.533, 15.345], [1.24, 3.18, 22.118], [1.241, 10.182, 22.117], [7.604, 4.93, 22.401], [8.507, 4.05, 17.848], [2.353, 1.431, 22.405], [9.381, 6.616, 19.852], [10.338, 8.375, 20.054], [7.603, 8.43, 22.402], [4.129, 10.272, 19.899], [7.957, 6.681, 18.342], [5.213, 8.54, 19.643], [3.769, 10.181, 21.921], [5.017, 6.679, 23.505], [6.49, 6.679, 22.114], [3.769, 6.683, 21.921], [7.756, 4.823, 20.223], [9.46, 8.4, 13.884], [0.911, 8.43, 23.929], [8.759, 9.558, 18.083], [2.654, 1.508, 20.222], [9.016, 3.268, 19.761], [5.16, 5.252, 19.489], [10.328, 4.838, 20.168], [0.911, 1.429, 23.929], [0.244, 6.137, 14.511], [6.162, 4.929, 23.927], [5.437, 7.335, 17.424], [4.503, 9.603, 15.792], [0.719, 6.606, 18.724], [6.033, 2.449, 14.487], [7.002, 3.909, 14.157], [5.214, 1.389, 20.015], [6.435, 10.369, 17.754], [8.204, 0.268, 16.689], [1.408, 6.054, 15.718], [3.075, 3.128, 18.131], [9.356, 3.57, 15.032], [4.303, 7.942, 15.981], [6.006, 1.761, 12.82], [5.828, 3.072, 18.312], [3.82, 4.312, 16.552], [2.798, 4.847, 15.212], [7.859, 8.473, 16.117], [2.748, 4.869, 20.279], [4.546, 2.548, 15.694], [1.271, 1.848, 11.883], [9.211, 7.579, 15.318], [0.362, 2.859, 18.771], [5.273, 7.331, 14.419], [6.799, 1.33, 15.709], [0.578, 4.667, 16.848], [3.105, 8.148, 17.795], [1.364, 0.21, 12.554], [9.868, 3.249, 16.719]]}, "structure_after_r2SCAN": {"cell_angstrom": [10.5, 10.5, 29.0], "elements": "O Si O Si O O O O O O Si O Si O O O O Si O Si O O O Si O O Si O O O O Si Si Si O O Si O Si O O O O O O O Si Si Si O Si O Si Si O Si O O O O Si O Si Si O O O O O O Si O O Hf O O Hf Hf Hf Hf O Hf O O Hf O Hf Hf Hf Hf O Hf O O O Hf O O Hf Hf O O O O O O O O O O O Hf Hf O O O O O Hf O Hf Hf O Hf Hf O O O Hf O O O O O O O Hf O O O O O O O O Ti O O O Ti Ti O O Mo O O Ti O O O O O Mo O O O O O Ti Ti", "tags": "01110011101001001010010001100110000011100011000111010000011110111111101121121222211212222111122112211222212212121121222121121112222112111112121111111111111111111111111111", "positions_angstrom": [[3.092, 1.121, 7.437], [0.753, 9.214, 10.168], [5.523, 5.635, 9.431], [5.78, 9.315, 10.582], [2.183, 6.984, 5.646], [3.866, 6.94, 7.686], [1.744, 10.179, 9.322], [10.076, 8.58, 9.251], [2.966, 9.998, 11.887], [9.058, 6.115, 8.355], [3.19, 8.516, 11.244], [5.565, 9.463, 7.278], [1.804, 0.98, 8.402], [10.219, 6.424, 10.547], [3.583, 2.873, 5.623], [0.832, 9.074, 6.284], [1.421, 2.271, 16.199], [8.568, 6.41, 6.845], [1.81, 2.312, 9.323], [7.041, 9.083, 7.84], [3.903, 4.361, 7.92], [0.606, 4.13, 10.943], [1.005, 6.893, 7.957], [4.42, 4.039, 6.406], [9.868, 6.897, 5.955], [6.14, 8.446, 11.944], [1.215, 0.732, 15.61], [9.535, 0.22, 5.276], [8.294, 2.97, 7.905], [9.825, 2.069, 9.954], [4.356, 8.658, 10.123], [8.001, 0.454, 5.809], [0.483, 0.132, 6.011], [3.167, 1.306, 5.832], [6.786, 10.088, 5.071], [8.024, 4.979, 6.222], [4.93, 4.971, 10.814], [5.491, 5.759, 12.134], [8.798, 4.841, 14.133], [7.524, 7.674, 7.086], [7.779, 2.079, 5.63], [0.487, 0.898, 7.458], [6.917, 9.038, 9.453], [9.256, 5.143, 12.637], [7.997, 10.326, 7.338], [5.934, 3.531, 6.612], [3.774, 6.914, 6.042], [8.474, 2.874, 9.522], [5.97, 1.945, 11.159], [1.8, 8.026, 10.601], [7.532, 3.424, 6.554], [3.715, 6.036, 17.541], [3.947, 5.738, 8.793], [5.308, 9.598, 5.682], [4.627, 8.132, 5.33], [0.841, 7.464, 6.433], [4.285, 0.281, 5.264], [5.497, 0.414, 10.807], [10.159, 0.402, 15.296], [0.222, 9.932, 11.507], [0.765, 2.599, 10.517], [4.343, 5.45, 5.578], [10.249, 6.967, 9.039], [5.275, 7.279, 12.733], [7.233, 2.102, 10.181], [8.572, 4.313, 10.269], [5.081, 3.338, 10.973], [3.36, 5.428, 10.305], [2.009, 0.453, 14.267], [1.712, 0.873, 5.199], [9.766, 5.002, 11.126], [9.494, 1.973, 17.304], [4.463, 3.676, 21.724], [7.536, 8.833, 18.205], [4.2, 0.822, 17.834], [9.664, 8.922, 23.678], [1.865, 9.033, 18.388], [10.961, 3.671, 23.306], [3.049, 8.924, 22.206], [5.713, 3.672, 23.308], [7.184, 10.672, 21.916], [5.919, 1.817, 17.307], [8.894, 1.92, 20.068], [9.713, 7.171, 21.72], [9.86, 10.622, 19.674], [9.663, 1.924, 23.678], [10.96, 7.171, 23.306], [10.962, 10.671, 23.307], [8.298, 1.922, 22.203], [2.013, 5.168, 18.554], [3.239, 9.005, 20.006], [4.903, 3.71, 19.65], [3.7, 7.572, 12.452], [9.713, 10.67, 21.721], [4.415, 8.924, 23.682], [7.228, 5.5, 17.844], [8.631, 6.199, 15.028], [4.414, 5.428, 23.682], [3.048, 5.425, 22.207], [4.567, 7.27, 19.192], [6.023, 5.324, 16.233], [1.605, 5.422, 23.728], [4.414, 1.925, 23.681], [9.664, 5.423, 23.679], [1.936, 7.174, 21.917], [0.554, 7.965, 16.166], [9.714, 3.672, 21.72], [6.857, 8.921, 23.726], [1.236, 0.55, 19.174], [7.186, 3.671, 21.918], [1.87, 10.453, 16.873], [5.712, 10.671, 23.307], [2.362, 1.797, 18.123], [8.464, 8.978, 20.058], [6.856, 1.921, 23.729], [3.129, 7.944, 15.271], [1.935, 3.672, 21.919], [1.935, 10.674, 21.918], [8.299, 5.422, 22.203], [9.078, 4.428, 17.663], [3.048, 1.923, 22.207], [10.015, 7.078, 19.649], [10.966, 8.848, 19.899], [8.298, 8.922, 22.203], [4.766, 10.634, 19.7], [8.624, 7.086, 18.132], [5.849, 8.933, 19.522], [4.463, 10.673, 21.723], [5.712, 7.171, 23.306], [7.184, 7.171, 21.916], [4.464, 7.175, 21.722], [8.455, 5.342, 20.06], [9.764, 8.607, 13.674], [1.606, 8.922, 23.73], [9.395, 9.904, 17.863], [3.302, 1.987, 20.049], [9.646, 3.766, 19.589], [5.845, 5.654, 19.358], [10.997, 5.319, 19.947], [1.606, 1.921, 23.73], [0.697, 6.372, 14.178], [6.856, 5.421, 23.728], [6.065, 7.532, 17.407], [5.144, 9.75, 15.674], [1.333, 7.087, 18.461], [6.408, 2.625, 14.395], [7.354, 4.099, 14.094], [5.819, 1.818, 19.612], [7.048, 10.73, 17.684], [8.782, 0.588, 16.497], [1.831, 6.403, 15.392], [3.635, 3.564, 17.98], [9.78, 3.806, 14.925], [4.753, 8.141, 15.925], [6.229, 1.877, 12.768], [6.437, 3.581, 18.112], [4.372, 4.675, 16.318], [3.336, 5.244, 15.006], [8.268, 8.849, 15.962], [3.391, 5.399, 20.058], [5.035, 2.831, 15.66], [1.316, 1.916, 11.872], [9.556, 7.854, 15.152], [0.951, 3.309, 18.57], [5.562, 7.394, 14.341], [7.302, 1.612, 15.61], [1.145, 5.048, 16.637], [3.762, 8.501, 17.697], [1.502, 0.275, 12.521], [10.428, 3.584, 16.578]]}, "run_times": ["melt and quench of 2 cells with the learned potential PET-MAD, 64 runs (170 atoms): 2,052 to 5,872 s each on 4 vCPUs (AMD EPYC, Intel Xeon).", "r²SCAN relaxation, 127 runs (170 atoms): 117 to 719 s each on 16 vCPUs (AMD EPYC, Intel Xeon).", "HSE06 single point, 4 runs (170 atoms): 478 to 1,026 s each on 16 vCPUs (AMD EPYC, Intel Xeon)."]}